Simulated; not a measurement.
{"formula": "Ni2PtSe6", "space_group": "C2/m", "property": "optical response and colour of a metal", "method": {"name": "r²SCAN+rVV10", "program": "dft", "known_error": "In our tests on 21 metals, its reflectance near 633 nm missed the measured one by 4 percentage points in the median, but by 19 to 28 in copper, TiN and AuAl₂, and in an earlier test by 38 in VN."}, "notes": ["The spectrum is that of independent particles, without local fields or spin–orbit coupling. The free electrons' damping isn't calculated, but taken as 0.1 eV. The transitions between bands are smeared by 0.1 eV, and their lifetimes, which would smooth peaks and dips, are left out.", "A reflectance is a flat surface's at normal incidence, and the colour is that of its mirror reflection in daylight. They and ε are means over polarisations. The film is free-standing and has that mean ε, and the sunlight is AM1.5G. The sphere is far smaller than the wavelength, and a value for a range is a mean over photon energy.", "Local fields would change ε most for light polarised perpendicular to its layers.", "The lowest plasmon is taken as the first energy at which ε₁ rises through zero with an ε₂ under 2, or under 5 if that zero is sharp. The strongest peak of energy loss can lie far higher. Over 8 eV ε₁ often grazes zero, so the plasmon can be many eV wide, and another zero could have counted. Its energy hasn't been tested against measurement."], "values": {"unscreened_plasma_energy_of_free_electrons_eV": 3.54, "least_unscreened_plasma_energy_over_polarisations_eV": 3.38, "polarisation_of_plasmon_and_onset": "none, as they are those of the mean ε", "lowest_plasmon_eV": 21.37, "interband_onset_eV": null, "reflectance_percent": {"450 nm": 55, "550 nm": 58, "633 nm": 57, "650 nm": 56}, "permittivity_at_633_nm": {"ε1": -0.58, "ε2": 23}, "interband_ε2": {"0.5 eV": 32, "0.75 eV": 37, "1 eV": 36, "1.25 eV": 30, "1.5 eV": 25, "2 eV": 23, "3 eV": 11, "5 eV": 4.8}, "plasmonic_quality_−ε1/ε2_at_633_nm": 0.02, "colour_CIELAB": {"L*": 80, "a*": -2, "b*": 2, "C*": 2}, "sunlight_absorbed_by_an_opaque_piece_percent": 42, "daylight_through_a_10_nm_film_percent": 21, "width_of_hyperbolic_range_eV": 0.0, "absorption_of_a_small_sphere_in_water_um2_per_um3": {"400 to 700 nm": 16, "700 to 1350 nm": 5.0}, "mean_interband_ε2_from_800_to_2500_nm": 32}, "structure": {"cell": {"a": 11.901, "b": 3.619, "c": 7.982, "beta": 96.85}, "sites": [["Ni", "4i", 0.3296, 0, 0.6653], ["Pt", "2a", 0, 0, 0], ["Se", "4i", 0.1429, 0, 0.5212], ["Se", "4i", 0.1993, 0, 0.1444], ["Se", "4i", 0.477, 0, 0.2083]], "relaxed_in": "r²SCAN+rVV10", "starting_structure": "a calculated one from the Alexandria database"}, "ground_state": {"method": "r²SCAN+rVV10", "program": "dft", "energy_above_hull_meV_per_atom": 15, "magnetic_order": "none"}, "notes_on_the_results": {"notes": ["The free electrons' plasma energy is 3.54 eV (3.7 along b, 3.5 at 34° from a and 3.4 at 41° from c). The mean ε₁ first rises through zero at 0.61 eV, but with an ε₂ of 38 that is too damped to count as a plasmon. The lowest zero that is sharp, or has little loss, is the plasmon at 21.37 eV.", "The mean ε₂ of the transitions between bands is already over 1 at 0.3 eV, the lowest energy that is looked at, so no onset is given. A clear window, in which it stays under 1 just above the plasmon, is looked for only where the plasmon lies under 5 eV.", "At 633 nm, by axis, ε is −3.8 + 25i along b, −1.5 + 25i at 32° from c and 3.5 + 21i at 25° from a. Depending on the polarisation, the reflectance runs from 52 to 60%, a contrast of 8 points.", "Between 0.5 and 5 eV, a small sphere of it in water absorbs with its most prominent peak at 4.96 eV, where its cross-section for each volume is 85 μm² per μm³ and ε is −0.74 + 3.6i for the polarisation that absorbs most. The sphere's plasmon needs ε₁ near −3.5 and a small ε₂.", "From 5.10 eV to 6.81 eV, ε₁ is negative for one polarisation and positive for another, and that is the widest of several such stretches. But to count as hyperbolic it has to be larger in size than ε₂ in both, and no such range is 0.05 eV wide. Within that stretch it comes nearest at 5.76 eV, where ε is −1.6 + 4.3i at 19° from a and 1.5 + 3.2i at 26° from c."]}, "run_times": {"this_property": ["r²SCAN+rVV10 single point with independent-particle optics (9 atoms, 384 k-points, 142 bands, k·p interpolation between the k-points): 61 s on 16 vCPUs (AMD EPYC)."]}}